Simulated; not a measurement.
{"formula": "Tl4CaCdO8", "space_group": "R3m", "property": "optical response and colour of a metal", "method": {"name": "r²SCAN", "program": "dft", "known_error": "In our tests on 21 metals, its reflectance near 633 nm missed the measured one by 4 percentage points in the median, but by 19 to 28 in copper, TiN and AuAl₂, and in an earlier test by 38 in VN."}, "notes": ["The spectrum is that of independent particles, without local fields or spin–orbit coupling. The free electrons' damping isn't calculated, but taken as 0.1 eV. The transitions between bands are smeared by 0.1 eV, and their lifetimes, which would smooth peaks and dips, are left out.", "A reflectance is a flat surface's at normal incidence, and the colour is that of its mirror reflection in daylight. They and ε are means over polarisations. The film is free-standing and has that mean ε, and the sunlight is AM1.5G. The sphere is far smaller than the wavelength, and a value for a range is a mean over photon energy. The dip is the lowest clear local minimum from 390 to 750 nm, and its place is only rough."], "caution": "Some of these results are doubtful; see the notes after them.", "values": {"unscreened_plasma_energy_of_free_electrons_eV": null, "polarisation_of_plasmon_and_onset": "none, as they are those of the mean ε", "lowest_plasmon_eV": null, "interband_onset_eV": null, "reflectance_percent": {"450 nm": 18, "550 nm": 19, "633 nm": 20, "650 nm": 20}, "permittivity_at_633_nm": {"ε1": 5.7, "ε2": 3.0}, "dip_in_reflectance": {"wavelength_nm": 390, "reflectance_percent": 14}, "interband_ε2": {"0.5 eV": 0.82, "0.75 eV": 0.9, "1 eV": 0.93, "1.25 eV": 2.0, "1.5 eV": 2.5, "2 eV": 3.0, "3 eV": 2.5, "5 eV": 2.5}, "colour_CIELAB": {"L*": 51, "a*": 0, "b*": 4, "C*": 4}, "sunlight_absorbed_by_an_opaque_piece_percent": 81, "daylight_through_a_10_nm_film_percent": 70, "width_of_hyperbolic_range_eV": 0.0, "absorption_of_a_small_sphere_in_water_um2_per_um3": {"400 to 700 nm": 10, "700 to 1350 nm": 3.0}, "mean_interband_ε2_from_800_to_2500_nm": 1.4}, "structure": {"cell": {"a": 6.755, "c": 16.36}, "sites": [["Tl", "3a", 0, 0, 0], ["Tl", "9b", 0.1638, 0.8362, 0.4544], ["Ca", "3a", 0, 0, 0.2421], ["Cd", "3a", 0, 0, 0.618], ["O", "3a", 0, 0, 0.379], ["O", "3a", 0, 0, 0.8643], ["O", "9b", 0.155, 0.845, 0.7078], ["O", "9b", 0.18, 0.82, 0.1969]], "relaxed_in": "r²SCAN", "starting_structure": "a calculated one from the Alexandria database"}, "ground_state": {"method": "r²SCAN", "program": "dft", "energy_above_hull_meV_per_atom": 33, "magnetic_order": "none"}, "notes_on_the_results": {"notes": ["In this method it is a semimetal, whose few free carriers depend on how the Fermi level is smeared. Their plasma energy comes out about 0.6 eV (0.6 across c and 0.7 along c), which is too rough to count as a value, and the plasmon gets none either.", "Up to 8 eV, the mean ε₂ of the transitions between bands has local peaks of 3.1 at 2.2 eV, 3.6 at 4.2 eV, 5.1 at 6.6 eV and 5.4 at 7.4 eV. It is already over 1 at 0.3 eV, the lowest energy that is looked at, so no onset is given. But it falls under 1 higher up. Counting only energies below 5 eV, it stays there longest from 0.39 eV, and that stretch ends at 1.04 eV.", "Between 0.5 and 5 eV, a small sphere of it in water absorbs with its most prominent peak at 4.32 eV, where its cross-section for each volume is 25 μm² per μm³ and ε is 3.3 + 3.2i for the polarisation that absorbs most. The sphere's plasmon needs ε₁ near −3.5 and a small ε₂.", "From 7.52 eV to 7.58 eV, ε₁ is negative for one polarisation and positive for another. But to count as hyperbolic it has to be larger in size than ε₂ in both, and no such range is 0.05 eV wide. Within that stretch it comes nearest at 7.56 eV, where ε is 0.28 + 3.9i across c and −0.10 + 4.0i along c.", "The remaining notes are on the crystal's structure and ground state.", "The ground state's bands, in r²SCAN, touch or overlap only slightly, and that functional can close a real gap.", "Spin–orbit coupling takes the ground state's density of states at the Fermi level from 0.05 to 0.00 per eV per atom."]}, "run_times": {"this_property": ["r²SCAN single point with independent-particle optics (14 atoms, 7×7×7 k-mesh, 137 bands, k·p interpolation between the k-points): 2.7 min on 4 vCPUs (Intel Xeon)."]}}